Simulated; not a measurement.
{"formula": "Tl2O3", "space_group": "Ia-3", "property": "the gap and the moments in HISS, a hybrid with two range separations", "method": {"name": "a middle-range hybrid, starting from the crystal as relaxed in r²SCAN", "program": "dft", "run_in": "HISS", "in_general": "HISS has exact exchange only at middle range (Lucero et al., 2012). Spin–orbit coupling and zero-point motion are left out. Allowing for those, in our tests it usually beat HSE06 in main-group semiconductors above 1.5 eV (tetrahedral ones mostly within 0.3), copper and silver halides, and wide-gap ionic crystals, though there it stays too narrow. Narrower gaps were too wide, and transition-metal oxides' by up to 3 eV. The DFT code gives the levels and the moments, and our own scripts find the band edges among them.", "caveats": ["The authors of HISS fitted its three parameters partly to the band gaps of a small set of solids, and this crystal may have been among them."]}, "notes": ["The DFT code calculated the crystal as relaxed in r²SCAN, with no atom moved, in HISS, which has exact exchange only at middle range, on PBE: at most 36%, where two electrons are 0.8 Å apart, and none where they meet or are far apart."], "structure": {"cell": {"a": 10.604}, "sites": [["Tl", "8a", 0, 0, 0], ["Tl", "24d", 0.2831, 0, 0.25], ["O", "48e", 0.0958, 0.1387, 0.6329]], "relaxed_in": "r²SCAN", "starting_structure": "a measured one from the Crystallography Open Database"}, "values": {"band_gap_by_HISS_in_eV": 0.92, "excess_of_the_least_direct_gap_over_the_band_gap_by_HISS_in_eV": 0}, "notes_on_the_results": {"notes": ["Band gap (HISS): 0.92 eV, direct, at Γ.", "Band gap (r²SCAN): none, or under 0.05 eV, as the valence and conduction bands touch or nearly do. The density of states at the Fermi level, averaged over about 0.1 eV, is 0.05 per eV per atom."]}, "run_times": {"this_calculation": ["HISS single point with band energies, 2 runs (40 atoms, 3×3×3 k-mesh): 2.1 min (bands at 2 k-points) and 2.4 min (bands at 4 k-points) on 32 vCPUs (AMD EPYC)."]}}